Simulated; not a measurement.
{"formula": "CoPt2Se6", "space_group": "C2/m", "property": "orbital make-up of the electronic states", "method": {"name": "r²SCAN+rVV10, with Löwdin's projections of the states", "program": "our DFT code", "known_error": "In our tests on 61 crystals, our DFT code and VASP agreed within 0.05 eV on a centre and 1 point on a share nine times in ten, but another choice of orbitals often changes a share by 10 to 60% of itself, and typically moves a centre by 0.1 eV, or by 0.3 for an early metal's d and 0.7 for a metal's p."}, "notes": ["Our DFT code projects the states on free atoms' orbitals, made orthogonal by Löwdin's method, and our own script averages over energy, so counts and shares are approximate.", "A shell's centre is the mean energy of the middle 80% of its filled states, over all its element's atoms, and its marks are the means around their 10% and 90% points. Its count includes its share of the bonds, so a formally empty shell has one too.", "Energies are from the Fermi level, and states are counted down to −12 eV, or −17 for Se 4p. A shell may have gaps between its marks, so its centre is a mean and needn't be a level. Weight in a distant band can pull a mark far out, and the centre too.", "Densities of states are of both spins, and are converged to about 5%, except beside narrow peaks and in dips. Those at the Fermi level are averaged over about 0.1 eV, so beside a steep edge they take in its tail.", "The rest of the states lies in shells that aren't named, such as most elements' outer s, or in no orbital, as between the atoms. Most metals' empty p shells aren't projected on, so their neighbours' counts and shares take in part of that weight.", "These states are calculated without spin–orbit coupling, which would split Pt 5d and Se 4p."], "structure": {"cell": {"a": 11.112, "b": 3.645, "c": 10.197, "beta": 114.15}, "sites": [["Co", "2a", 0, 0, 0], ["Pt", "4i", 0.3371, 0, 0.6711], ["Se", "4i", 0.0035, 0, 0.7695], ["Se", "4i", 0.331, 0, 0.4217], ["Se", "4i", 0.3477, 0, 0.9195]], "relaxed_in": "r²SCAN+rVV10", "starting_structure": "a calculated one from the Alexandria database"}, "values": {"filled_shells": {"Co 3d": {"electrons_per_atom": 7.7, "centre_eV": -1.48, "lower_mark_eV": -3.6, "upper_mark_eV": -0.5}, "Pt 5d": {"electrons_per_atom": 8.4, "centre_eV": -3.98, "lower_mark_eV": -5.8, "upper_mark_eV": -1.7}, "Se 4p": {"electrons_per_atom": 4.3, "centre_eV": -3.3, "lower_mark_eV": -6.0, "upper_mark_eV": -0.7}}, "states_at_the_fermi_level_per_eV_per_atom": 0.34, "mean_states_per_eV_per_atom_in_ranges_from_the_fermi_level": {"−1.5 to 0 eV": 0.88, "−0.3 to 0 eV": 0.45, "0 to 0.3 eV": 0.23, "0 to 1.5 eV": 0.25}, "shares_at_the_fermi_level_percent": {"Se 4p": 71, "Co 3d": 17, "Pt 5d": 8, "the rest": 3}, "states_at_the_fermi_level_per_eV_per_atom_of_its_element": {"Co 3d": 0.53, "Pt 5d": 0.13, "Se 4p": 0.36}}, "ground_state": {"method": "r²SCAN+rVV10", "program": "our DFT code", "energy_above_hull_meV_per_atom": 49, "magnetic_order": "none"}, "notes_on_the_results": {"notes": ["Within 1.5 eV of the Fermi level the density of states, per eV and atom and averaged over about 0.1 eV, is highest (1.25) at −0.70 eV. Within 1.5 eV of the Fermi level it is lowest (0.078) at +0.70 eV."]}, "run_times": {"this_property": ["Our DFT code, r²SCAN+rVV10 single point with density of states (9 atoms, 10×10×10 k-mesh, 19×19×19 k-mesh for the density of states): 3.0 min on 16 vCPUs (AMD EPYC)."]}}